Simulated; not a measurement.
{"formula": "La2WTe6O18", "space_group": "P3c1", "property": "Bader charges", "method": {"name": "r²SCAN+rVV10, with Bader's analysis of the density", "program": "our DFT code", "known_error": "In our tests on over 100 crystals, our DFT code's and VASP's mean charges of an element differed by 0.01 e in the median, and by about 0.3 e at most, in perchlorates, where our DFT code's match a calculation with all the electrons."}, "notes": ["Sites are numbered by element in the order of the structure's list, and are given only where an element's atoms differ by 0.05 e or more.", "A Bader charge is not an oxidation state: in a salt it's usually smaller, and in an alloy it also counts how the atoms share the space.", "Our own script averages the atoms' charges, and gives any maximum of the density on a bond between two like atoms of a non-metal or metalloid to those atoms.", "The values leave out spin–orbit coupling.", "The remaining notes are on the crystal's structure and ground state.", "The gap in r²SCAN+rVV10 is typically 20 to 30% too narrow, by our tests."], "values": {"mean_charges_e": {"La": 2.3, "W": 2.97, "Te": 2.43, "O": -1.23}, "charges_of_unlike_sites_e": {"O1": -1.26, "O2": -1.26, "O3": -1.14, "O4": -1.28, "O5": -1.25, "O6": -1.25, "O7": -1.25, "O8": -1.13}, "mean_basin_volumes_Å3": {"La": 17.3, "W": 10.4, "Te": 17.6, "O": 14.0}}, "structure": {"cell": {"a": 6.794, "c": 20.144}, "sites": [["La", "2a", 0, 0, 0], ["La", "2b", "1/3", "2/3", 0.0136], ["W", "2c", "2/3", "1/3", 0.0349], ["Te", "6d", 0.0307, 0.3339, 0.1717], ["Te", "6d", 0.0344, 0.3324, 0.8416], ["O", "2a", 0, 0, 0.3497], ["O", "2b", "1/3", "2/3", 0.1544], ["O", "2c", "2/3", "1/3", 0.1243], ["O", "6d", 0.0482, 0.2979, 0.0803], ["O", "6d", 0.0918, 0.4295, 0.3166], ["O", "6d", 0.0949, 0.3624, 0.9316], ["O", "6d", 0.2414, 0.0044, 0.6953], ["O", "6d", 0.4228, 0.0848, 0.5044]], "relaxed_in": "r²SCAN+rVV10", "starting_structure": "a calculated one from the Alexandria database"}, "ground_state": {"method": "r²SCAN+rVV10", "program": "our DFT code", "energy_above_hull_meV_per_atom": 3, "magnetic_order": "none"}, "run_times": {"this_property": ["Our DFT code, r²SCAN+rVV10 single point with Bader charges (54 atoms, 72 k-points): 53 s on 16 vCPUs (AMD EPYC)."]}}